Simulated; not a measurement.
{"formula": "Au2ZnIn2", "space_group": "Pmmn", "property": "plasma frequency and Fermi velocity", "method": {"name": "r²SCAN", "program": "The DFT code and BoltzTraP2 26.3.1", "known_error": "In our tests on 28 metals, its plasma frequencies missed the measured ones by 13% in the median and were mostly too high, most of all in the magnets Fe and FeSn, at 1.7 and 2.6 times the measured."}, "notes": ["BoltzTraP2 interpolated the bands from 1200 irreducible k-points. The sums over the Fermi surface are at 300 K, without spin–orbit coupling. The plasma frequency is Drude's, unscreened. All electrons are taken to have one mean free path λ, which isn't calculated. Correlations that make electrons heavier are left out."], "values": {"plasma_frequency_eV": 6.94, "rms_fermi_velocity_1e5_m_per_s": 11.8, "resistivity_times_mean_free_path_1e-16_ohm_m2": 12.6, "lowest_plasma_frequency_eV": 5.87, "highest_plasma_frequency_eV": 7.44, "resistivity_times_mean_free_path_along_best_axis_1e-16_ohm_m2": 11.1, "resistivity_times_mean_free_path_along_worst_axis_1e-16_ohm_m2": 17.0}, "structure": {"origin_choice": 2, "cell": {"a": 4.531, "b": 4.698, "c": 9.596}, "sites": [["Au", "2a", 0.25, 0.25, 0.0106], ["Au", "2a", 0.25, 0.25, 0.6705], ["Zn", "2b", 0.25, 0.75, 0.1691], ["In", "2b", 0.25, 0.75, 0.4953], ["In", "2b", 0.25, 0.75, 0.8223]], "relaxed_in": "r²SCAN", "starting_structure": "a calculated one from the Alexandria database"}, "ground_state": {"method": "r²SCAN", "program": "dft", "energy_above_hull_meV_per_atom": 55, "magnetic_order": "none"}, "notes_on_the_results": {"notes": ["The plasma frequency is 7.44 eV along a, 7.39 along b and 5.87 along c, with a root mean square of 6.94. On their own k-mesh, these sums have 0.27 states per eV and atom at the Fermi level.", "The resistivity times λ is 11.1 × 10⁻¹⁶ Ω m² along a, 11.2 along b and 17.0 along c, with a harmonic mean of 12.6."]}, "run_times": {"this_property": ["r²SCAN single point with band energies, 7 runs (10 atoms, 216 k-points): from 7 s (bands at 75 k-points) to 29 s (bands at 1,200 k-points) on 16 vCPUs (AMD EPYC), summing to 2.0 min.", "BoltzTraP2, band interpolation and Boltzmann transport, 4 runs (10 atoms, 6 bands): from 17 s (75 irreducible k-points) to 25 s (1,200 irreducible k-points) on 4 vCPUs (Intel Xeon), summing to 80 s.", "Together these used 37 vCPU-minutes."]}}